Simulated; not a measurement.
{"material": "amorphous SiO₂/largely crystalline HfO₂ with an oxide layer of 75% Sn and 25% Sr", "family": "dipole layers between amorphous silica and largely crystalline hafnia", "design": {"dopant": "Sr", "codopant": "Sn", "share": 75}, "added_cations_1e14_per_cm2": {"Sn": 5.44, "Sr": 1.81}, "method": "Learned potentials made this structure. NEP89 quenched the two films, and PET-MAD relaxed them, and then, with every mass set to 25 u, melted the middle of the stack at 5000 K, held it at 3200 K for 4.5 ps, cooled it to 1400 K in 9 ps and then to 100 K, and relaxed it. r²SCAN at 500 eV (PAW, Γ point, dipole correction) then relaxed it for up to 12 steps, towards 0.12 eV/Å. Atoms tagged 0 stayed where the potentials put them, and those tagged 2 moved as one body. The undoped stacks' and crystalline oxides' values were calculated beforehand in the DFT code, with the same PAW files. A threshold shift is the vacuum step of a blank, which is the same stack with a layer of HfO₂, less this stack's.", "check_against_measurements": "This method missed its check: for six elements, differences between mean shifts were 0.32 V off, where 0.25 was allowed and predicting no change gives 0.44. That supports a large change's direction, and not its size. The other quantities are unchecked. No measured shift was compared for Sn. Measured with Sr alone, in other stacks: the most negative of five caps of unknown dose (Kirsch et al., Applied Physics Letters, 2008), whose shifts were 0.25 to 0.6 V in size (Sivasubramani et al., VLSI Symposium 2007).", "limits": "There is no silicon channel, gate metal or fixed charge, and the layer was put at the interface by hand. The potentials have no explicit long-range electrostatics. PET-MAD's energies favour large dipoles more than r²SCAN's do, so it probably exaggerates differences between layers. The slab's free faces can set its gap. The melt's height is fixed by an assumed volume for each oxide, which the added thickness mostly repeats.", "note": "This is one small glass. Its step scatters from glass to glass by 0.6 to 1.2 V, depending on the layer, so only the mean of many is a prediction. A state's shares are as the DFT code divides it among the atoms, and another division would give other shares.", "zero_of_the_shifts": "The blank only adds HfO₂ to HfO₂, which should shift nothing, yet its vacuum step lies 0.26 ± 0.05 V from that of the stack with no layer, for an unknown cause. So the zero of these shifts is unsure by about that much, and those from the blank were mostly more negative than the measured ones.", "threshold_shift_of_all_cells_V": {"mean": -0.288, "standard_error": 0.073, "cells": 123, "mean_from_the_stack_with_no_layer": -0.022}, "r2SCAN": {"vacuum_step_hafnia_less_silica_eV": -2.081, "slab_gap_eV": 2.839, "highest_filled_state_shares": {"O": 0.96, "Si": 0.03, "Hf": 0.01, "Sr": 0.0, "Sn": 0.0}, "lowest_empty_state_shares": {"O": 0.59, "Si": 0.01, "Hf": 0.06, "Sr": 0.01, "Sn": 0.33}, "threshold_shift_V": 0.729, "largest_force_left_eV_per_angstrom": 0.11, "dopants": {"Sn": {"effective_coordination_number": 5.18, "oxygen_bond_angstrom": 2.047, "share_of_its_oxygens_on_Si": 0.26, "share_of_its_oxygens_on_Hf": 0.57}, "Sr": {"effective_coordination_number": 5.08, "oxygen_bond_angstrom": 2.576, "share_of_its_oxygens_on_Si": 0.58, "share_of_its_oxygens_on_Hf": 0.42}}, "Si_O_Si_bridges": 43, "oxygens_on_one_Si": 10, "O_O_bonds": 0}, "structure_from_the_learned_potentials": {"cell_angstrom": [10.5, 10.5, 29.0], "elements": "O O O O Si O O Si O Si O Si O O O O O Si Si O O Si Si Si O Si O O O Si O O O Si Si O O O Si O Si O O Si O Si O O Si O O O O O Si O O O O O O Si O Si Si O O O Si O O Si O O Hf O O O O O Hf O Hf Hf O O O Hf Hf O Hf Hf O O Hf Hf O O O O O O O O O Hf O O Hf Hf O O O O O O O Hf O O O Hf Hf Hf O Hf Hf O O O Hf O O O Hf O O O Hf O Hf O Hf O Sr Sr O Sn O O Sn O O O O Sn O Sn O O Sn O Sn O O O", "tags": "1110101011001110101010100111111101010000011100000000000110011100111100011122121222121121222221111111221212212122121121211121112222122112211121221111111111111111111111", "positions_angstrom": [[1.452, 4.823, 11.228], [7.97, 8.374, 9.656], [3.188, 0.149, 14.235], [5.884, 2.443, 5.453], [3.145, 9.998, 12.751], [0.564, 1.267, 5.368], [9.602, 1.598, 12.054], [8.22, 1.629, 8.253], [8.702, 5.978, 9.368], [2.641, 5.522, 10.33], [4.979, 0.571, 7.218], [3.121, 4.092, 7.636], [5.294, 7.203, 10.053], [0.738, 8.929, 9.89], [9.564, 8.752, 11.857], [8.508, 2.124, 5.213], [7.637, 10.357, 11.544], [9.2, 8.319, 5.83], [1.816, 8.194, 8.925], [8.0, 7.351, 5.224], [5.488, 0.774, 9.835], [5.835, 0.018, 8.471], [8.031, 8.824, 11.208], [1.862, 1.843, 8.73], [3.276, 1.653, 5.584], [4.605, 7.975, 8.857], [8.448, 1.822, 9.8], [3.33, 4.7, 9.127], [9.559, 5.844, 11.951], [0.68, 5.779, 12.276], [9.715, 3.832, 10.472], [1.17, 7.318, 12.083], [7.012, 6.582, 7.501], [8.737, 5.079, 10.723], [3.934, 6.487, 6.123], [3.28, 8.843, 9.27], [9.583, 1.3, 7.45], [5.411, 6.386, 5.428], [4.66, 1.943, 6.403], [0.157, 7.94, 5.181], [6.974, 6.236, 5.9], [1.606, 9.826, 12.223], [3.145, 1.852, 9.673], [9.806, 2.238, 10.568], [1.915, 0.639, 7.639], [9.534, 1.0, 5.846], [1.792, 3.168, 7.768], [2.84, 7.321, 5.264], [8.152, 7.243, 8.461], [7.395, 0.229, 8.065], [2.162, 9.77, 5.378], [4.149, 7.168, 7.564], [7.429, 4.682, 5.582], [3.195, 5.057, 6.348], [1.643, 8.293, 5.761], [7.09, 1.984, 12.992], [1.885, 6.678, 9.46], [9.048, 9.944, 5.579], [7.467, 2.858, 7.495], [7.296, 4.67, 11.292], [4.856, 2.972, 11.322], [8.246, 0.881, 12.68], [4.41, 3.12, 7.492], [1.981, 0.748, 5.993], [4.363, 1.585, 10.683], [0.621, 1.742, 9.782], [5.738, 8.954, 8.346], [4.032, 8.641, 12.699], [7.337, 3.072, 5.887], [9.196, 7.953, 7.433], [1.437, 8.235, 7.358], [0.653, 8.738, 11.503], [7.763, 1.028, 16.647], [9.424, 1.112, 19.282], [2.214, 0.445, 23.391], [0.461, 6.844, 23.815], [4.236, 0.155, 19.22], [2.217, 9.692, 21.807], [7.14, 0.206, 19.238], [5.715, 9.699, 21.803], [9.213, 0.446, 23.389], [5.714, 7.172, 22.004], [9.082, 9.695, 19.662], [5.714, 0.449, 23.388], [9.821, 9.18, 17.84], [9.139, 3.497, 18.181], [5.714, 1.922, 21.998], [7.616, 1.973, 18.426], [7.465, 8.286, 22.287], [7.465, 4.404, 23.76], [5.714, 5.698, 23.392], [0.466, 3.032, 22.289], [3.965, 4.403, 23.764], [0.487, 3.36, 20.201], [5.114, 7.147, 12.014], [0.362, 2.228, 18.446], [3.955, 8.387, 20.256], [5.783, 5.363, 17.539], [3.903, 0.599, 11.857], [0.776, 5.465, 13.848], [0.464, 4.402, 23.76], [9.215, 7.167, 21.994], [3.439, 1.289, 16.59], [7.467, 6.846, 23.814], [7.572, 8.447, 20.204], [7.465, 3.036, 22.286], [2.214, 7.164, 22.001], [0.485, 8.671, 20.052], [3.963, 8.284, 22.291], [9.005, 4.909, 19.634], [7.464, 9.654, 23.762], [0.463, 9.651, 23.758], [5.649, 2.68, 18.218], [2.214, 1.915, 21.999], [2.412, 8.074, 18.052], [3.804, 5.7, 19.184], [3.962, 6.844, 23.819], [5.684, 4.472, 19.475], [9.215, 1.918, 22.0], [3.652, 5.917, 11.498], [3.878, 3.269, 20.129], [2.154, 4.62, 19.742], [3.964, 3.035, 22.289], [7.275, 7.087, 17.082], [5.711, 8.042, 18.188], [2.398, 9.498, 19.62], [2.214, 5.695, 23.393], [5.714, 4.45, 21.805], [3.963, 1.595, 23.815], [3.965, 9.653, 23.764], [3.686, 1.906, 18.43], [7.463, 1.596, 23.813], [9.212, 9.695, 21.804], [1.818, 0.852, 19.0], [5.744, 9.328, 19.704], [9.215, 4.444, 21.803], [0.464, 1.593, 23.818], [7.204, 5.688, 19.773], [0.346, 7.308, 18.039], [0.835, 6.07, 16.604], [9.214, 5.698, 23.386], [7.417, 3.227, 20.127], [0.465, 8.281, 22.286], [2.216, 4.444, 21.808], [5.679, 1.062, 15.077], [8.7, 7.233, 13.953], [8.958, 6.522, 18.146], [9.245, 10.296, 15.985], [0.557, 9.868, 15.21], [3.488, 5.333, 16.05], [4.096, 6.87, 17.531], [1.742, 2.894, 14.807], [7.489, 5.837, 15.543], [2.103, 3.398, 18.097], [8.463, 0.08, 14.067], [6.13, 3.714, 12.602], [5.689, 5.643, 13.295], [1.687, 4.714, 15.453], [0.56, 5.885, 19.499], [8.124, 8.527, 15.984], [5.52, 5.27, 15.349], [5.231, 7.246, 15.866], [1.781, 0.973, 15.438], [5.547, 3.424, 14.586], [0.116, 1.466, 16.618], [7.117, 7.85, 12.131]]}, "structure_after_r2SCAN": {"cell_angstrom": [10.5, 10.5, 29.0], "elements": "O O O O Si O O Si O Si O Si O O O O O Si Si O O Si Si Si O Si O O O Si O O O Si Si O O O Si O Si O O Si O Si O O Si O O O O O Si O O O O O O Si O Si Si O O O Si O O Si O O Hf O O O O O Hf O Hf Hf O O O Hf Hf O Hf Hf O O Hf Hf O O O O O O O O O Hf O O Hf Hf O O O O O O O Hf O O O Hf Hf Hf O Hf Hf O O O Hf O O O Hf O O O Hf O Hf O Hf O Sr Sr O Sn O O Sn O O O O Sn O Sn O O Sn O Sn O O O", "tags": "1110101011001110101010100111111101010000011100000000000110011100111100011122121222121121222221111111221212212122121121211121112222122112211121221111111111111111111111", "positions_angstrom": [[1.471, 4.77, 11.255], [7.97, 8.361, 9.654], [3.144, 0.066, 14.19], [5.884, 2.443, 5.453], [3.148, 9.978, 12.679], [0.564, 1.267, 5.368], [9.612, 1.604, 12.033], [8.22, 1.629, 8.253], [8.714, 5.969, 9.337], [2.585, 5.508, 10.294], [4.979, 0.571, 7.218], [3.121, 4.092, 7.636], [5.389, 7.118, 10.014], [0.703, 8.881, 9.867], [9.564, 8.739, 11.858], [8.508, 2.124, 5.213], [7.65, 10.352, 11.472], [9.2, 8.319, 5.83], [1.778, 8.118, 8.922], [8.0, 7.351, 5.224], [5.492, 0.783, 9.835], [5.835, 0.018, 8.471], [8.036, 8.808, 11.201], [1.862, 1.843, 8.73], [3.276, 1.653, 5.584], [4.616, 7.92, 8.88], [8.443, 1.843, 9.798], [3.337, 4.704, 9.122], [9.567, 5.833, 11.9], [0.678, 5.757, 12.257], [9.759, 3.832, 10.416], [1.164, 7.299, 12.082], [7.012, 6.582, 7.501], [8.762, 5.063, 10.675], [3.934, 6.487, 6.123], [3.253, 8.688, 9.37], [9.583, 1.3, 7.45], [5.411, 6.386, 5.428], [4.66, 1.943, 6.403], [0.157, 7.94, 5.181], [6.974, 6.236, 5.9], [1.615, 9.815, 12.148], [3.141, 1.843, 9.668], [9.817, 2.24, 10.545], [1.915, 0.639, 7.639], [9.534, 1.0, 5.846], [1.792, 3.168, 7.768], [2.84, 7.321, 5.264], [8.152, 7.243, 8.461], [7.395, 0.229, 8.065], [2.162, 9.77, 5.378], [4.149, 7.168, 7.564], [7.429, 4.682, 5.582], [3.195, 5.057, 6.348], [1.643, 8.293, 5.761], [7.081, 1.965, 12.916], [1.727, 6.575, 9.397], [9.048, 9.944, 5.579], [7.467, 2.858, 7.495], [7.337, 4.629, 11.264], [4.833, 3.006, 11.271], [8.246, 0.874, 12.608], [4.41, 3.12, 7.492], [1.981, 0.748, 5.993], [4.365, 1.596, 10.664], [0.624, 1.714, 9.777], [5.699, 8.963, 8.393], [4.066, 8.653, 12.621], [7.337, 3.072, 5.887], [9.196, 7.953, 7.433], [1.437, 8.235, 7.358], [0.646, 8.71, 11.478], [7.695, 0.985, 16.509], [9.322, 1.082, 19.131], [2.113, 0.414, 23.223], [0.36, 6.813, 23.647], [4.135, 0.109, 19.035], [2.116, 9.661, 21.639], [7.043, 0.168, 19.074], [5.614, 9.668, 21.635], [9.112, 0.415, 23.221], [5.613, 7.141, 21.836], [8.974, 9.67, 19.506], [5.613, 0.418, 23.22], [9.746, 9.155, 17.703], [9.049, 3.459, 18.01], [5.613, 1.891, 21.83], [7.519, 1.933, 18.26], [7.364, 8.255, 22.119], [7.364, 4.372, 23.592], [5.612, 5.667, 23.224], [0.364, 3.0, 22.121], [3.864, 4.372, 23.596], [0.386, 3.328, 20.035], [5.119, 7.136, 11.958], [0.26, 2.193, 18.294], [3.852, 8.364, 20.096], [5.69, 5.318, 17.392], [3.921, 0.639, 11.873], [0.713, 5.435, 13.83], [0.363, 4.37, 23.592], [9.114, 7.136, 21.826], [3.332, 1.262, 16.463], [7.366, 6.815, 23.646], [7.468, 8.412, 20.033], [7.364, 3.005, 22.118], [2.113, 7.133, 21.833], [0.391, 8.632, 19.895], [3.862, 8.253, 22.123], [8.919, 4.862, 19.47], [7.363, 9.622, 23.594], [0.362, 9.62, 23.59], [5.55, 2.638, 18.076], [2.113, 1.883, 21.831], [2.319, 8.054, 17.89], [3.687, 5.68, 19.005], [3.861, 6.813, 23.651], [5.591, 4.433, 19.303], [9.114, 1.886, 21.832], [3.581, 6.029, 11.423], [3.768, 3.249, 19.964], [2.054, 4.59, 19.576], [3.862, 3.004, 22.121], [7.187, 7.048, 16.961], [5.595, 8.002, 18.036], [2.305, 9.476, 19.459], [2.112, 5.664, 23.224], [5.612, 4.419, 21.637], [3.862, 1.563, 23.647], [3.864, 9.622, 23.596], [3.583, 1.874, 18.283], [7.362, 1.565, 23.645], [9.11, 9.664, 21.636], [1.729, 0.846, 18.883], [5.642, 9.295, 19.541], [9.114, 4.413, 21.635], [0.363, 1.562, 23.65], [7.112, 5.647, 19.599], [0.257, 7.27, 17.928], [0.771, 5.97, 16.555], [9.113, 5.666, 23.218], [7.329, 3.196, 19.963], [0.364, 8.25, 22.118], [2.115, 4.412, 21.64], [5.594, 1.001, 14.921], [8.734, 7.17, 13.897], [8.879, 6.487, 18.009], [9.186, 10.245, 15.865], [0.497, 9.793, 15.091], [3.416, 5.291, 15.906], [3.986, 6.846, 17.354], [1.649, 2.83, 14.675], [7.415, 5.802, 15.435], [1.988, 3.385, 17.911], [8.439, 0.056, 13.98], [6.136, 3.687, 12.534], [5.638, 5.589, 13.196], [1.622, 4.621, 15.399], [0.462, 5.857, 19.389], [8.042, 8.483, 15.88], [5.448, 5.226, 15.234], [5.135, 7.209, 15.711], [1.696, 0.912, 15.295], [5.526, 3.377, 14.5], [0.039, 1.398, 16.478], [7.12, 7.85, 12.135]]}, "run_times": ["melt and quench of 2 cells with the learned potential PET-MAD, 64 runs (166 atoms): 2,169 to 5,450 s each on 4 vCPUs (AMD EPYC, Intel Xeon).", "r²SCAN relaxation, 127 runs (166 atoms): 110 to 1,096 s each on 16 vCPUs (AMD EPYC, Intel Xeon).", "HSE06 single point, 4 runs (166 atoms): 696 to 1,161 s each on 16 vCPUs (Intel Xeon)."]}